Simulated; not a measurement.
{"formula": "Ba2Ca(PO4)2", "space_group": "C2/m", "property": "Seebeck coefficient against doping and temperature", "of": {"carriers": "electrons"}, "method": {"name": "Boltzmann equation at a constant relaxation time, on HSE06's bands with spin–orbit coupling, as our own script fitted them to its levels and r²SCAN's", "program": "The DFT code and BoltzTraP2 26.3.1", "known_error": "In our only tests with gaps over 1 eV in r²SCAN, on three oxides and TiCoSb, whose gaps reach 2.2 eV, it fell short of all 14 measured coefficients, typically by a third."}, "notes": ["BoltzTraP2 interpolated the bands from 104 k-points that symmetry leaves distinct, and misses further points near the edges by about 1 meV.", "Each mass is that of one parabolic band with as many electrons and the same conductivity or Seebeck coefficient.", "The values without an axis are for grains of all orientations side by side. In so low a symmetry the axes are the conductivity's principal ones, which are found anew at each doping and temperature.", "While one sign of carrier conducts, the coefficient depends on how the relaxation time changes with energy, and not on its length. The second set of values has scattering in proportion to the density of states, which in doped crystals missed measurements by more, nearly always falling short, and sometimes had the wrong sign.", "The highest power factor is sought among the dopings of 10¹⁷ to 10²¹ per cm³ that give the coefficient the carriers' own sign, and leave the Fermi level within 0.5 eV of the gap.", "Doping only moves the Fermi level in the static crystal's bands, which is crude at 10²¹ per cm³. Phonon drag and polarons are left out, and whether the crystal can be so doped or so heated isn't calculated.", "The remaining notes are on the crystal's structure and ground state.", "The gap in r²SCAN is typically 20 to 30% too narrow, by our tests."], "values": {"net_doping_per_cm3": [1e+18, 1e+19, 1e+20, 1e+21], "seebeck_coefficient_microvolt_per_K": {"300 K": [-442, -249, -89, -22], "600 K": [-533, -336, -155, -45], "900 K": [-588, -390, -202, -66]}, "seebeck_coefficient_with_scattering_by_density_of_states_microvolt_per_K": {"300 K": [-390, -202, -58, 2], "600 K": [-480, -285, -109, -1], "900 K": [-531, -334, -147, -11]}, "seebeck_coefficient_by_axis_microvolt_per_K": {"best conducting": {"300 K": [-443, -250, -91, -29], "600 K": [-537, -340, -159, -58], "900 K": [-596, -398, -211, -86]}, "second": {"300 K": [-442, -249, -90, -22], "600 K": [-534, -337, -155, -44], "900 K": [-588, -391, -202, -62]}, "third": {"300 K": [-440, -246, -87, -8], "600 K": [-528, -331, -148, -16], "900 K": [-576, -378, -188, -25]}}, "conductivity_over_relaxation_time_1e18_per_ohm_m_s": {"300 K": [0.041, 0.41, 3.9, 28], "600 K": [0.039, 0.39, 3.7, 28], "900 K": [0.037, 0.37, 3.5, 26]}, "conductivity_over_relaxation_time_by_axis_1e18_per_ohm_m_s": {"best conducting": {"300 K": [0.044, 0.44, 4.3, 36], "600 K": [0.043, 0.43, 4.2, 36], "900 K": [0.041, 0.41, 4.0, 36]}, "second": {"300 K": [0.044, 0.43, 4.2, 31], "600 K": [0.042, 0.42, 4.0, 30], "900 K": [0.039, 0.39, 3.8, 28]}, "third": {"300 K": [0.035, 0.35, 3.3, 18], "600 K": [0.033, 0.32, 3.1, 17], "900 K": [0.03, 0.29, 2.8, 15]}}, "fermi_level_above_the_conduction_band_bottom_eV": {"300 K": [-0.07, 0.0, 0.11, 0.45], "600 K": [-0.19, -0.07, 0.09, 0.44], "900 K": [-0.34, -0.16, 0.05, 0.42]}, "conductivity_mass_in_electron_masses": {"300 K": [0.69, 0.69, 0.72, 0.99], "600 K": [0.72, 0.72, 0.75, 1.0], "900 K": [0.77, 0.77, 0.8, 1.1]}, "seebeck_mass_in_electron_masses": {"300 K": [0.67, 0.67, 0.68, 0.74], "600 K": [0.68, 0.68, 0.69, 0.75], "900 K": [0.69, 0.69, 0.7, 0.75]}, "highest_power_factor_over_relaxation_time_1e10_W_per_m_K2_s": {"300 K": 3.4, "600 K": 9.1, "900 K": 16}, "doping_at_that_power_factor_per_cm3": {"300 K": 4e+19, "600 K": 1e+20, "900 K": 2e+20}, "seebeck_coefficient_at_that_power_factor_microvolt_per_K": {"300 K": -137, "600 K": -137, "900 K": -144}, "gap_of_these_bands_eV": 5.55}, "structure": {"cell": {"a": 12.39, "b": 5.45, "c": 6.821, "beta": 104.79}, "sites": [["Ba", "4i", 0.3267, 0, 0.287], ["Ca", "2a", 0, 0, 0], ["P", "4i", 0.3517, 0, 0.7916], ["O", "4i", 0.2373, 0, 0.6348], ["O", "4i", 0.4473, 0, 0.6856], ["O", "8j", 0.141, 0.2702, 0.0716]], "relaxed_in": "r²SCAN", "starting_structure": "a calculated one, made by putting other elements into a structure from the Materials Project or the Crystallography Open Database and relaxing it with the learned potential PET-OMat"}, "ground_state": {"method": "r²SCAN", "program": "dft", "energy_above_hull_meV_per_atom": 60, "magnetic_order": "none"}, "notes_on_the_results": {"notes": ["The bands are r²SCAN's, corrected by a fit to HSE06's own levels at 41 k-points. Near the edges the fit misses a point that is left out of it by about 2 meV, on average.", "The bands have a gap of 5.55 eV, against a gap of 4.47 eV in r²SCAN with spin–orbit coupling.", "Within 0.3 eV of their bottom, the conduction bands have minima at Γ (one valley)."]}, "run_times": {"this_property": ["r²SCAN+SOC single point with band energies, 5 runs (13 atoms, 48 k-points): from 7 s (bands at 5 k-points) to 35 s (bands at 82 k-points) on 16 vCPUs (Intel Xeon), summing to 80 s.", "Gaussian-process model of a hybrid's correction to the bands, 3 runs: 1 s each on 4 vCPUs (AMD EPYC), summing to 3 s.", "HSE06+SOC single point with band energies, 2 runs (13 atoms, 3×3×3 k-mesh, light settings): 67 s (bands at 18 k-points) and 1.9 min (bands at 13 k-points) on 16 vCPUs (Intel Xeon).", "BoltzTraP2, band interpolation and Boltzmann transport (13 atoms, 7 bands, 104 irreducible k-points): 4 s on 4 vCPUs (AMD EPYC).", "BoltzTraP2, band interpolation and search for valleys (13 atoms, 7 bands, 104 irreducible k-points): 3 s on 4 vCPUs (AMD EPYC).", "Together these used 71 vCPU-minutes."]}}